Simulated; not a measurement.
{"formula": "Mg8RhGa2", "space_group": "C2/m", "property": "relaxed structure and formation energy", "method": {"name": "r²SCAN", "program": "dft", "known_error": "On alloys and other crystals with few anions or none in our tests, it missed measured formation enthalpies by 0.05 eV per atom and volumes by 1.5% on average. Its competing phases and elements may have used any of our builds. Put on one zero, their energies agreed within 0.13 meV per atom in nine of ten, but about one magnetic run in fifty ended in another state."}, "notes": ["A learned potential took the relaxation's first steps, and DFT finished it. No distortion of lower symmetry was looked for, except any that an order of spins or orbitals brings, so the crystal may be unstable against one.", "The hull is built from a list of measured and predicted phases of these elements, in the same method. Most of those were relaxed by a learned potential and then loosely by DFT, which in a few left the potential's cell as it was.", "In our tests the cohesive energies of 22 transition metals missed by 0.4 eV per atom on average, and a compound carries its elements' errors in proportion.", "The states at the Fermi level are averaged over about 0.1 eV.", "A label such as Mg1 counts that element's sites, in the structure's order.", "The formation energy is relative to hcp Mg, fcc Rh and α-Ga.", "Our list of phases has no other structure of this formula, so none was compared."], "structure": {"cell": {"a": 15.328, "b": 4.557, "c": 6.692, "beta": 113.96}, "sites": [["Mg", "4i", 0.1026, 0, 0.4281], ["Mg", "4i", 0.1589, 0, 0.9247], ["Mg", "4i", 0.3173, 0, 0.748], ["Mg", "4i", 0.48, 0, 0.2101], ["Rh", "2a", 0, 0, 0], ["Ga", "4i", 0.3188, 0, 0.3238]], "relaxed_in": "r²SCAN", "before_relaxation": {"source": "a calculated one from the Alexandria database", "space_group": "C2/m", "cell": {"a": 15.505, "b": 4.551, "c": 6.788, "beta": 114.16}, "sites": [["Mg", "4i", 0.1005, 0, 0.4284], ["Mg", "4i", 0.1595, 0, 0.9261], ["Mg", "4i", 0.318, 0, 0.7457], ["Mg", "4i", 0.4787, 0, 0.2077], ["Rh", "2a", 0, 0, 0], ["Ga", "4i", 0.318, 0, 0.324]]}}, "values": {"formation_energy_eV_per_atom": -0.204, "energy_above_hull_meV_per_atom": 38, "cohesive_energy_eV_per_atom": 2.46, "band_gap_eV": 0.0, "states_at_fermi_level_per_eV_per_atom": 0.3, "unenhanced_sommerfeld_coefficient_mJ_per_K2_per_mol_of_atoms": 0.7, "density_g_per_cm3": 3.4, "volume_Å3_per_atom": 19.42, "magnetic_order": "none", "dimensions_of_bonding": 3, "is_polar": false, "nearest_neighbours_Å": {"Mg–Rh": 2.65, "Mg–Ga": 2.79}, "neighbours": {"Mg1": "1 Rh at 2.65 Å, 2 Ga at 2.79 Å and 6 Mg at 2.94 to 3.11 Å", "Mg2": "1 Rh at 2.68 Å, 3 Ga (1 at 2.80 and 2 at 2.92 Å) and 6 Mg (2 at 3.00, 3 at 3.08 and 1 at 3.10 Å)", "Mg3": "3 Ga (1 at 2.85 and 2 at 2.99 Å) and 8 Mg at 3.00 to 3.11 Å", "Mg4": "2 Rh at 2.76 Å, 2 Ga at 2.87 and 3.38 Å and 7 Mg at 2.94 to 3.11 Å", "Rh": "8 Mg (2 at 2.65, 2 at 2.68 and 4 at 2.76 Å) [distorted cube]", "Ga": "10 Mg (9 at 2.79 to 2.99 and 1 at 3.38 Å)"}, "lowest_mixture_of_other_formulas": [{"formula": "Mg3RhGa", "space_group": "Cmcm", "share_of_atoms": 0.455, "formation_energy_eV_per_atom": -0.434, "structure_is_by_analogy": true}, {"formula": "Mg5Ga2", "space_group": "Ibam", "share_of_atoms": 0.318, "formation_energy_eV_per_atom": -0.142, "structure_is_from": "the Materials Project"}, {"formula": "Mg", "share_of_atoms": 0.227}], "energy_above_that_mixture_meV_per_atom": 38}, "notes_on_the_results": {"notes": ["The relaxed crystal is itself among the listed phases, one from Alexandria.", "No lower state came from starting with parallel or opposed spins."]}, "run_times": {"relaxation_and_ground_state": ["The learned potential PET-MAD, first guess at the structure, which DFT may not use (11 atoms): 15 s on 4 vCPUs (AMD EPYC).", "r²SCAN single point, 5 runs (11 atoms): from 13 s (48 k-points, spin-polarised) to 13 s (240 k-points, light settings) on 4 vCPUs (AMD EPYC), summing to 65 s.", "r²SCAN single point, 8 runs: from 9 s (11 atoms, 160 k-points, spin-polarised, light settings) to 27 s (22 atoms, 120 k-points, spin-polarised, light settings) on 16 vCPUs (AMD EPYC), summing to 2.0 min.", "r²SCAN relaxation, 2 runs (11 atoms): 10 s (200 k-points, 5 steps) and 16 s (432 k-points, 4 steps) on 16 vCPUs (AMD EPYC).", "r²SCAN single point with band energies (11 atoms, 192 k-points, bands at 278 k-points): 9 s on 16 vCPUs (AMD EPYC).", "Together these used 47 vCPU-minutes."]}}